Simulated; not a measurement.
{"formula": "ScGaO3", "space_group": "C2/c", "property": "effective masses", "method": {"name": "r²SCAN without spin–orbit coupling or phonons, as the bare bands' conductivity masses, averaged over each edge's carriers at 300 K", "program": "The DFT code and BoltzTraP2 26.3.1", "known_error": "In our tests against HSE06 with spin–orbit coupling, r²SCAN's mean masses were 8% off for the electrons of 12 semiconductors and 13% off for the holes of nine, which were mostly too light."}, "notes": ["A carrier's mass is the harmonic mean over directions.", "The distance to the next band is the least at one k-point, among the states within 0.1 eV of the edge.", "Coordinates of k are in the reciprocal axes of the conventional cell.", "The remaining notes are on the crystal's structure and ground state.", "The gap in r²SCAN is typically 20 to 30% too narrow, by our tests."], "caution": "The crystal's structure or ground state is in some doubt; see the notes after the results.", "structure": {"cell": {"a": 9.753, "b": 9.09, "c": 5.386, "beta": 100.11}, "sites": [["Sc", "4e", 0, 0.0962, 0.25], ["Sc", "4e", 0, 0.7189, 0.25], ["Ga", "8f", 0.1952, 0.4077, 0.3], ["O", "8f", 0.1113, 0.0919, 0.6246], ["O", "8f", 0.1132, 0.2548, 0.1121], ["O", "8f", 0.1381, 0.4243, 0.6118]], "relaxed_in": "r²SCAN", "starting_structure": "a calculated one from the Alexandria database"}, "values": {"electron_mass_mₑ": 0.55, "electron_masses_by_direction_mₑ": {"normal to the bc plane": 0.46, "along b": 0.52, "along c": 0.77}, "electron_density_of_states_mass_mₑ": 0.54, "effective_density_of_conduction_states_at_300_K_per_cm3": 1e+19, "conduction_bottom_at": "Γ", "distance_to_the_next_conduction_band_eV": 0.74, "hole_mass_mₑ": 2.4, "hole_masses_by_direction_mₑ": {"at 27° from a": 1.2, "at 27° from the normal to the ab plane": 4.5, "along b": 5.1}, "hole_density_of_states_mass_mₑ": 2.9, "effective_density_of_valence_states_at_300_K_per_cm3": 1.3e+20, "valence_top_at": "zone-boundary point k = (1, 0, 0)", "distance_to_the_next_valence_band_eV": 0.33}, "ground_state": {"method": "r²SCAN", "program": "dft", "energy_above_hull_meV_per_atom": 7, "magnetic_order": "none"}, "notes_on_the_results": {"notes": ["The remaining notes are on the crystal's structure and ground state.", "The crystal lies 7 meV per atom above another structure of this formula, one from the Materials Project in space group P6_3cm."]}, "run_times": {"this_property": ["r²SCAN single point with band energies, 5 runs (20 atoms, 48 k-points): from 10 s (bands at 78 k-points) to 20 s (bands at 320 k-points) on 16 vCPUs, summing to 75 s.", "BoltzTraP2, band interpolation and Boltzmann transport (20 atoms, 5 bands, 587 irreducible k-points): 7 s on 4 vCPUs (AMD EPYC).", "Together these used 20 vCPU-minutes."]}}